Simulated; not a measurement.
{"formula": "ScCuAu4", "space_group": "P4/mmm", "property": "optical response and colour of a metal", "method": {"name": "r²SCAN", "program": "dft", "known_error": "In our tests on 21 metals, its reflectance near 633 nm missed the measured one by 4 percentage points in the median, but by 19 to 28 in copper, TiN and AuAl₂, and in an earlier test by 38 in VN."}, "notes": ["The spectrum is that of independent particles, without local fields or spin–orbit coupling. The free electrons' damping isn't calculated, but taken as 0.1 eV. The transitions between bands are smeared by 0.1 eV, and their lifetimes, which would smooth peaks and dips, are left out.", "A reflectance is a flat surface's at normal incidence, and the colour is that of its mirror reflection in daylight. They and ε are means over polarisations. The film is free-standing and has that mean ε, and the sunlight is AM1.5G. The sphere is far smaller than the wavelength, and a value for a range is a mean over photon energy. The dip is the lowest clear local minimum from 390 to 750 nm, and its place is only rough.", "r²SCAN puts the filled d bands of Au too high, so any transitions from them begin too low, in a true metal by some tenths of an eV.", "The lowest plasmon is taken as the first energy at which ε₁ rises through zero with an ε₂ under 2, or under 5 if that zero is sharp."], "structure": {"cell": {"a": 3.436, "c": 8.712}, "sites": [["Sc", "1a", 0, 0, 0], ["Cu", "1d", 0.5, 0.5, 0.5], ["Au", "2g", 0, 0, 0.3446], ["Au", "2h", 0.5, 0.5, 0.1726]], "relaxed_in": "r²SCAN", "starting_structure": "a calculated one from the Open Quantum Materials Database"}, "values": {"unscreened_plasma_energy_of_free_electrons_eV": 5.8, "least_unscreened_plasma_energy_over_polarisations_eV": 5.64, "polarisation_of_plasmon_and_onset": "none, as they are those of the mean ε", "lowest_plasmon_eV": null, "interband_onset_eV": null, "reflectance_percent": {"450 nm": 48, "550 nm": 49, "633 nm": 52, "650 nm": 54}, "permittivity_at_633_nm": {"ε1": -2.5, "ε2": 11}, "dip_in_reflectance": {"wavelength_nm": 390, "reflectance_percent": 43}, "interband_ε2": {"0.5 eV": 31, "0.75 eV": 33, "1 eV": 28, "1.25 eV": 21, "1.5 eV": 22, "2 eV": 10, "3 eV": 11, "5 eV": 7.0}, "plasmonic_quality_−ε1/ε2_at_633_nm": 0.23, "colour_CIELAB": {"L*": 76, "a*": 0, "b*": 1, "C*": 1}, "sunlight_absorbed_by_an_opaque_piece_percent": 39, "daylight_through_a_10_nm_film_percent": 32, "width_of_hyperbolic_range_eV": 0.0, "absorption_of_a_small_sphere_in_water_um2_per_um3": {"400 to 700 nm": 19, "700 to 1350 nm": 5.9}, "mean_interband_ε2_from_800_to_2500_nm": 28}, "ground_state": {"method": "r²SCAN", "program": "dft", "energy_above_hull_meV_per_atom": 89, "magnetic_order": "none"}, "notes_on_the_results": {"notes": ["The free electrons' plasma energy is 5.80 eV (5.6 across c and 6.1 along c). The mean ε₁ first rises through zero at 2.06 eV, but with an ε₂ of 11 that is too damped to count as a plasmon. The mean ε has no plasmon up to 23 eV.", "Up to 8 eV, the mean ε₂ of the transitions between bands has local peaks of 16 at 2.4 eV and 8.2 at 5.5 eV. It is already over 1 at 0.3 eV, the lowest energy that is looked at, so no onset is given.", "At 633 nm, by axis, ε is 2.1 + 12i across c and −12 + 8.8i along c. Depending on the polarisation, it reflects 42% across c and 73% along c, a contrast of 31 points.", "The absorption of a small sphere of it in water has no strong, clear peak between 0.5 and 5 eV, but rises to 57 μm² per μm³ by 5 eV. The sphere's plasmon needs ε₁ near −3.5 and a small ε₂.", "From 4.54 eV to 5.48 eV, ε₁ is negative for one polarisation and positive for another, and that is the widest of several such stretches. But to count as hyperbolic it has to be larger in size than ε₂ in both, and no such range is 0.05 eV wide. Within that stretch it comes nearest at 4.68 eV, where ε is −1.4 + 6.8i across c and 1.1 + 5.2i along c."]}, "run_times": {"this_property": ["r²SCAN single point with independent-particle optics (6 atoms, 588 k-points, 147-point k-mesh for the optics, 91 bands, k·p interpolation between the k-points): 44 s on 4 vCPUs (Intel Xeon)."]}}